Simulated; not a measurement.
{"property": "XPS core-level shifts at a defect", "host": "β-Ga₂O₃", "formula": "Ga2O3", "space_group": "C2/m", "defect": "Pb on a site of Ga", "symbol": "Pb_Ga(+1)", "charge": 1, "series": ["Core-level shifts of the host's atoms around a guest on a site of Ga in β-Ga₂O₃"], "method": "Every value is calculated by DFT, and not measured, in the plane-wave PAW program VASP 6.6.1. The cell has 170 sites, on a lattice from r²SCAN in our DFT code, with one mean-value k-point, a cutoff of 410 eV, a finer grid for the density than usual and the PAW files Ga_d_GW, O and Pb_d. The start is the lowest state of this charge in an earlier search of many sites, shapes and spins, in r²SCAN and HSE06. Its relaxation is in the meta-GGA r²SCAN, as a closed shell. That state's bonds, charges and core levels are used to choose at most three atoms, within 5.5 Å of the defect. On that structure, r²SCAN, the screened hybrid HSE06 and the GGA PBEsol give each one's binding energy as the difference of two total energies (ΔSCF), without and with a whole core hole. Its electron leaves the cell, the valence electrons relax, and the atoms and the other core electrons are held. The hole has no spin, and there is no spin–orbit coupling. Such an energy holds a constant of the PAW file, so only its shift is given, from a reference in the same supercell. Our own code aligns each cell with the perfect one by its far atoms' core levels, and takes out the potential of a charged defect's images, as Kumagai and Oba's point charges (Phys. Rev. B 89, 195205) in the crystal's calculated static permittivity. Bader charges are from critic2, with the smooth valence density summed in the whole density's basins, so they can differ from all-electron ones. The warm-ups start from neutral atoms' density, which in a charged cell draws a harmless warning from VASP's mixer (BRMIX).", "definitions": "A positive shift is to a higher binding energy. It's that between two peaks of one sample, with one Fermi level, in the limit of few defects. A defect that moves the Fermi level also moves all the peaks together, which isn't counted. A charged defect's own potential is counted, with no screening by free carriers or by a nearby defect of the other sign. The initial-state part is from the Kohn–Sham core level in the ground state, and the screening part is the rest, which is negative where the electrons screen the hole better than at the reference. The final state is the one that an SCF with a closed shell reached, and there are no satellites, widths or intensities. Few atoms lie beside a dilute defect, so a shift doesn't show that its peak could be seen. A small v is a vacancy.", "lab_check": "This method missed its lab check, whose mark was a mean miss of 25%. On 36 shifts of a host's atom with one or two known bonds changed, r²SCAN's mean miss was 0.63 eV, or 56% of the measured shifts' mean size (59% in HSE06 and 52% in PBEsol). Of the 34 that were measured at 0.3 eV or more, it gave 33 the right sign and 1 almost no shift, but it gave the smaller shift of Si–H in silicon the wrong sign. All are lines of O, C, Si, Ge or As, so no metal's line was checked, and none was measured at a lone defect in a bulk crystal. They are of the same bond at a surface, at an interface or in a film, where its strain, screening and charge differ. Our shift was too large in 13 of the 14 where our defect was charged (mostly O–H), and too small in 15 of the 22 where it was neutral. On 6 shifts between two forms of a guest, mostly in heavily doped or implanted samples, r²SCAN's mean miss was 2.55 eV (89%), with every sign right. Most of that miss is from two shifts in SiO₂ between forms of opposite charge, which it made about 2.5 times too large.", "known_error": "In our tests in r²SCAN, a cell about twice as large moved 35 shifts at 16 charged defects by a mean 0.02 eV (1.5% of their mean size) and at most 0.08, and 12 shifts at 6 neutral ones by a mean 0.04 eV (6%) and at most 0.15, at a deep defect in silicon. A cutoff of 600 eV with harder PAW files for the light elements moved 20 shifts by a mean 0.01 eV (0.7%). Like atoms' core levels in the perfect cells differ by up to 0.04 eV, and mostly by under 0.01, so a shift of under 0.1 eV means little. Searching 47 defects again, with three times the random moves, found a state that was over 0.1 eV lower at 5 of their 154 stable charges (3%), all in oxides.", "notes": ["Pb's own line isn't given, as this defect is the reference for Pb's other forms in this crystal."], "lines": [{"line": "O 1s", "atom": "O4", "which": "the O whose bonds the defect changes most, or one of several such, which is on or near a site of its own, 2.1 Å from the nearest part of the defect", "neighbours_in_r²SCAN": "2 Ga at 1.86 to 1.97 Å and 1 Pb at 2.11 Å", "Bader_charge_in_r²SCAN_e": -1.22, "against": "the line of O on the same kind of site in the perfect crystal", "shift_eV": {"r²SCAN": 0.56, "HSE06": 0.61, "PBEsol": 0.52}, "shift_from_the_mean_line_of_all_its_sites_eV": {"r²SCAN": 0.34, "HSE06": 0.38, "PBEsol": 0.3}, "agreement_between_methods": "The three methods agree on the sign. They span 0.09 eV, or 16% of their mean size.", "parts_in_r²SCAN_eV": {"initial_state": 0.92, "screening": -0.36}, "alignment_and_images_included_in_r²SCAN_eV": 0.39, "reference_sites_in_r²SCAN": [{"share": 0.33, "neighbours": "4 Ga at 1.87 to 2.08 Å", "Bader_charge_e": -1.31, "shift_from_the_mean_eV": 0.1}, {"share": 0.33, "neighbours": "3 Ga at 1.84 to 1.94 Å", "Bader_charge_e": -1.3, "shift_from_the_mean_eV": 0.12}, {"is_this_atom's": true, "share": 0.33, "neighbours": "3 Ga at 1.84 to 1.94 Å", "Bader_charge_e": -1.3, "shift_from_the_mean_eV": -0.22}]}, {"line": "Ga 2p", "atom": "Ga14", "which": "of the Ga at and around the defect, the one with the largest initial-state shift, which is on or near a site of its own, 3.4 Å from the nearest part of the defect", "neighbours_in_r²SCAN": "4 O at 1.82 to 1.86 Å", "Bader_charge_in_r²SCAN_e": 1.92, "against": "the line of Ga on the same kind of site in the perfect crystal", "shift_eV": {"r²SCAN": 0.44, "HSE06": 0.45, "PBEsol": 0.42}, "shift_from_the_mean_line_of_all_its_sites_eV": {"r²SCAN": 0.48, "HSE06": 0.49, "PBEsol": 0.49}, "agreement_between_methods": "The three methods agree on the sign. They span 0.03 eV, or 7% of their mean size.", "parts_in_r²SCAN_eV": {"initial_state": 0.47, "screening": -0.03}, "alignment_and_images_included_in_r²SCAN_eV": 0.38, "reference_sites_in_r²SCAN": [{"is_this_atom's": true, "share": 0.5, "neighbours": "4 O at 1.84 to 1.87 Å", "Bader_charge_e": 1.91, "shift_from_the_mean_eV": 0.04}, {"share": 0.5, "neighbours": "6 O at 1.94 to 2.08 Å", "Bader_charge_e": 2.0, "shift_from_the_mean_eV": -0.04}]}], "structure_in_r²SCAN": {"shape": "One Pb lies on a 6-fold site of Ga, with 6 O at 2.10 to 2.21 Å. The site of Ga that holds Pb is of kind 2 of 2, which has 6 O at 1.94 to 2.07 Å in the perfect crystal.", "largest_force_eV_per_Å": 0.03, "triplet_above_the_closed_shell_at_this_structure_and_k_point_eV": 3.21, "nearest_and_most_shifted_atoms": {"columns": "atom, x, y and z (Å from the defect's middle), Bader charge (e), and initial-state shift (eV; Ga 2p and O 1s) from its own site in the perfect crystal, or for one of the defect's own atoms from its reference", "rows": ["Pb1 0.000 0.000 0.000 +2.17 –", "O2 2.070 -0.001 0.328 -1.24 +0.76", "O3 -0.416 1.686 1.194 -1.21 +0.92", "O4 -0.414 -1.685 1.196 -1.22 +0.92", "O5 -2.025 -0.001 -0.770 -1.25 +0.72", "O6 0.138 1.608 -1.503 -1.26 +0.74", "O7 0.140 -1.610 -1.501 -1.25 +0.75", "Ga8 -0.008 -3.138 -0.065 +2.00 +0.44", "Ga9 -0.014 3.139 -0.069 +2.00 +0.43", "Ga10 -1.785 -1.552 -2.183 +2.00 +0.44", "Ga11 -1.790 1.557 -2.187 +2.00 +0.44", "O12 1.086 0.001 3.096 -1.30 +0.57", "Ga13 0.113 1.559 2.970 +1.91 +0.46", "Ga14 0.112 -1.557 2.972 +1.92 +0.47", "Ga15 -3.345 -0.001 0.586 +1.90 +0.38", "Ga16 2.985 1.582 0.597 +1.92 +0.39"]}, "primitive_cell_Å": ["0.0000 3.0398 0.0000", "-1.3888 0.0000 5.6410", "6.1283 -1.5199 0.0022"], "supercell_matrix": [[-2, -2, -1], [-4, 1, 0], [1, -1, -2]], "nearest_image_Å": 12.6}, "run_times": ["r²SCAN relaxation in VASP, with core levels and a triplet's single point (170 atoms): 1,777 s on 16 vCPUs (AMD EPYC).", "r²SCAN relaxation of the perfect cell in VASP, with core levels (170 atoms): 1,010 s on 16 vCPUs (AMD EPYC).", "r²SCAN single point in VASP, and its Bader charges in critic2, 2 runs (170 atoms): 540 to 614 s each on 16 vCPUs (AMD EPYC).", "r²SCAN single points without a core hole and with each, in VASP, from a semilocal warm-up, 3 runs (170 atoms): 990 to 2,180 s each on 16 vCPUs (AMD EPYC).", "HSE06 single point without a core hole, in VASP, from a semilocal warm-up, 2 runs (170 atoms): 2,180 to 2,408 s each on 16 vCPUs (AMD EPYC).", "HSE06 single point with a core hole, in VASP, from a semilocal warm-up, 7 runs (170 atoms): 2,048 to 2,923 s each on 16 vCPUs (AMD EPYC, Intel Xeon).", "PBEsol single points without a core hole and with each, in VASP, from a semilocal warm-up, 3 runs (170 atoms): 679 to 1,072 s each on 16 vCPUs (AMD EPYC).", "PBEsol single point without a core hole, in VASP, from a semilocal warm-up (170 atoms): 371 s on 16 vCPUs (AMD EPYC)."]}